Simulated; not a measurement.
{"formula": "YRhPd2B", "space_group": "P4/mmm", "property": "optical response and colour of a metal", "method": {"name": "r²SCAN", "program": "dft", "known_error": "In our tests on 21 metals, its reflectance near 633 nm missed the measured one by 4 percentage points in the median, but by 19 to 28 in copper, TiN and AuAl₂, and in an earlier test by 38 in VN."}, "notes": ["The spectrum is that of independent particles, without local fields or spin–orbit coupling. The free electrons' damping isn't calculated, but taken as 0.1 eV. The transitions between bands are smeared by 0.1 eV, and their lifetimes, which would smooth peaks and dips, are left out.", "A reflectance is a flat surface's at normal incidence, and the colour is that of its mirror reflection in daylight. They and ε are means over polarisations. The film is free-standing and has that mean ε, and the sunlight is AM1.5G. The sphere is far smaller than the wavelength, and a value for a range is a mean over photon energy.", "The lowest plasmon is taken as the first energy at which ε₁ rises through zero with an ε₂ under 2, or under 5 if that zero is sharp. The strongest peak of energy loss can lie far higher. Over 8 eV ε₁ often grazes zero, so the plasmon can be many eV wide, and another zero could have counted. Its energy hasn't been tested against measurement."], "structure": {"cell": {"a": 4.3, "c": 4.14}, "sites": [["Y", "1a", 0, 0, 0], ["Rh", "1c", 0.5, 0.5, 0], ["Pd", "2e", 0, 0.5, 0.5], ["B", "1d", 0.5, 0.5, 0.5]], "relaxed_in": "r²SCAN", "starting_structure": "a calculated one from the Alexandria database"}, "values": {"unscreened_plasma_energy_of_free_electrons_eV": 3.76, "least_unscreened_plasma_energy_over_polarisations_eV": 3.62, "polarisation_of_plasmon_and_onset": "along c", "lowest_plasmon_eV": 13.45, "interband_onset_eV": null, "reflectance_percent": {"450 nm": 51, "550 nm": 54, "633 nm": 50, "650 nm": 50}, "permittivity_at_633_nm": {"ε1": 9.8, "ε2": 21}, "interband_ε2": {"0.5 eV": 29, "0.75 eV": 21, "1 eV": 12, "1.25 eV": 11, "1.5 eV": 14, "2 eV": 22, "3 eV": 12, "5 eV": 7.9}, "colour_CIELAB": {"L*": 78, "a*": -4, "b*": 2, "C*": 4}, "sunlight_absorbed_by_an_opaque_piece_percent": 50, "daylight_through_a_10_nm_film_percent": 19, "width_of_hyperbolic_range_eV": 0.0, "absorption_of_a_small_sphere_in_water_um2_per_um3": {"400 to 700 nm": 14, "700 to 1350 nm": 5.9}, "mean_interband_ε2_from_800_to_2500_nm": 16}, "ground_state": {"method": "r²SCAN", "program": "dft", "energy_above_hull_meV_per_atom": 96, "magnetic_order": "none"}, "notes_on_the_results": {"notes": ["The free electrons' plasma energy is 3.76 eV (3.6 across c and 4.0 along c). The plasmon is given for light polarised along c, where the crystal conducts best. That polarisation's ε₁ first rises through zero at 1.04 eV, but with an ε₂ of 12 that is too damped to count as a plasmon. The lowest zero that is sharp, or has little loss, is the plasmon at 13.45 eV.", "Up to 8 eV, the mean ε₂ of the transitions between bands has local peaks of 24 at 2.2 eV and 9.2 at 5.4 eV. For light polarised along c, the ε₂ of the transitions between bands is already over 1 at 0.3 eV, the lowest energy that is looked at, so no onset is given. A clear window, in which it stays under 1 just above the plasmon, is looked for only where the plasmon lies under 5 eV.", "At 633 nm, depending on the polarisation, it reflects 49% across c and 52% along c, a contrast of 3 points.", "Between 0.5 and 5 eV, a small sphere of it in water absorbs with its most prominent peak at 4.47 eV, where its cross-section for each volume is 53 μm² per μm³ and ε is −1.5 + 6.0i for the polarisation that absorbs most. The sphere's plasmon needs ε₁ near −3.5 and a small ε₂.", "From 3.85 eV to 4.64 eV, ε₁ is negative for one polarisation and positive for another, and that is the widest of several such stretches. But to count as hyperbolic it has to be larger in size than ε₂ in both, and no such range is 0.05 eV wide. Within that stretch it comes nearest at 4.46 eV, where ε is 1.7 + 6.8i across c and −1.6 + 6.1i along c."]}, "run_times": {"this_property": ["r²SCAN single point with independent-particle optics (5 atoms, 700 k-points, 175-point k-mesh for the optics, 79 bands, k·p interpolation between the k-points): 62 s on 4 vCPUs (Intel Xeon)."]}}